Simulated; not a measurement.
{"formula": "Nb12IrIn3", "space_group": "Pmmm", "property": "electric field gradients and quadrupole couplings", "method": {"name": "r²SCAN", "program": "dft", "known_error": "These runs use's own PAW data, which differ from the ground state's."}, "notes": ["The gradients are for atoms at rest. Vzz is the tensor's principal value of largest size. A coupling is the size of eQVzz/h, for the isotope's tabulated quadrupole moment Q (Stone, IAEA, INDC(NDS)-0833, 2021). A site's number counts its element's sites in the structure's order.", "Spin–orbit coupling is left out, which can move the gradients at and beside Ir and In. In our tests it moved some heavy elements' by next to nothing, and Bi's in Bi₂Se₃ by over half."], "caution": "Some of these results are doubtful; see the notes after them.", "structure": {"cell": {"a": 5.246, "b": 5.255, "c": 10.591}, "sites": [["Nb", "2i", 0.2575, 0, 0], ["Nb", "2j", 0.2435, 0, 0.5], ["Nb", "2r", 0, 0.5, 0.1158], ["Nb", "2r", 0, 0.5, 0.3692], ["Nb", "4v", 0.5, 0.257, 0.2412], ["Ir", "1f", 0.5, 0.5, 0], ["In", "1h", 0.5, 0.5, 0.5], ["In", "2q", 0, 0, 0.25]], "relaxed_in": "r²SCAN", "starting_structure": "a calculated one from the Alexandria database"}, "values": {"sites": {"Nb1": {"Vzz_1e21_V_per_m2": -6.44, "asymmetry": 0.58, "isotope": "93Nb", "quadrupole_coupling_size_MHz": 49.8, "highest_NQR_line_MHz": 8.07}, "Nb2": {"Vzz_1e21_V_per_m2": 12.8, "asymmetry": 0.05, "isotope": "93Nb", "quadrupole_coupling_size_MHz": 99.0, "highest_NQR_line_MHz": 16.5}, "Nb3": {"Vzz_1e21_V_per_m2": 12.1, "asymmetry": 0.5, "isotope": "93Nb", "quadrupole_coupling_size_MHz": 93.3, "highest_NQR_line_MHz": 15.2}, "Nb4": {"Vzz_1e21_V_per_m2": 2.24, "asymmetry": 0.46, "isotope": "93Nb", "quadrupole_coupling_size_MHz": 17.4, "highest_NQR_line_MHz": 2.85}, "Nb5": {"Vzz_1e21_V_per_m2": 9.06, "asymmetry": 0.31, "isotope": "93Nb", "quadrupole_coupling_size_MHz": 70.1, "highest_NQR_line_MHz": 11.6}, "Ir": {"Vzz_1e21_V_per_m2": 2.68, "asymmetry": 0.08, "Vzz_axis": "along a", "isotope": "191Ir", "quadrupole_coupling_size_MHz": 52.8, "highest_NQR_line_MHz": 26.4}, "In1": {"Vzz_1e21_V_per_m2": 1.98, "asymmetry": 0.84, "isotope": "115In", "quadrupole_coupling_size_MHz": 37.0, "highest_NQR_line_MHz": 5.8}, "In2": {"Vzz_1e21_V_per_m2": 0.29, "asymmetry": 0.7, "isotope": "115In", "quadrupole_coupling_size_MHz": 5.49, "highest_NQR_line_MHz": 0.878}}}, "ground_state": {"method": "r²SCAN", "program": "dft", "energy_above_hull_meV_per_atom": 17, "magnetic_order": "none"}, "notes_on_the_results": {"notes": ["By Löwdin's projections in the DFT code, Ir's d orbitals hold 7.76 electrons, and dxy + dx²−y² − (dxz + dyz)/2 − dz² is +0.01, with z along the axis of Vzz. These counts move charge from anions to cations, so they compare only between sites with like neighbours, and to about 0.03 electron. A positive imbalance makes Vzz more positive, but uneven p orbitals, which aren't counted, often outweigh it.", "The gradient at Ir is less sure than the known error says.", "At Nb1, Nb2, Nb3, Nb4, Nb5, In1 and In2, a coarser mesh of k-points may change the gradient by up to a quarter, or by 0.04 × 10²¹ V/m² where it is small.", "Where the asymmetry is near 1, Vzz's sign and axis say little."]}, "run_times": {"this_property": ["r²SCAN single point with electric field gradients (16 atoms, 648 k-points): 97 s on 4 vCPUs (Intel Xeon).", "r²SCAN single point with electric field gradients on a coarser k-mesh as a check (16 atoms, 294 k-points): 82 s on 4 vCPUs (Intel Xeon).", "r²SCAN single point (16 atoms, 294 k-points): 20 s on 16 vCPUs (AMD EPYC).", "Together these used 17 vCPU-minutes."]}}